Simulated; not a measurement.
{"formula": "Cs3TbF6", "space_group": "Fm-3m", "property": "Seebeck coefficient against doping and temperature", "of": {"carriers": "holes"}, "method": {"name": "Boltzmann equation at a constant relaxation time, on HSE06's bands without spin–orbit coupling, as our own script fitted them to its levels and r²SCAN's", "program": "Our DFT code and BoltzTraP2 26.3.1", "known_error": "In our only tests with gaps over 1 eV in r²SCAN, on three oxides and TiCoSb, whose gaps reach 2.2 eV, it fell short of all 14 measured coefficients, typically by a third. Those tests were with spin–orbit coupling."}, "notes": ["BoltzTraP2 interpolated the bands from 316 k-points that symmetry leaves distinct, and misses further points near the edges by about 3 meV.", "Each mass is that of one parabolic band with as many holes and the same conductivity or Seebeck coefficient.", "While one sign of carrier conducts, the coefficient depends on how the relaxation time changes with energy, and not on its length. The second set of values has scattering in proportion to the density of states, which in doped crystals missed measurements by more, nearly always falling short, and sometimes had the wrong sign.", "Doping only moves the Fermi level in the static crystal's bands, which is crude at 10²¹ per cm³. Phonon drag and polarons are left out, and whether the crystal can be so doped or so heated isn't calculated.", "The remaining notes are on the crystal's structure and ground state.", "A real form can lie above another if it is made at high pressure or temperature. DFT can also misrank two forms, as r²SCAN puts rutile above anatase, and hcp Co above bcc.", "Tb is calculated as trivalent, with its 4f electrons held in the core, so their moment and levels are left out. Its PAW file is pslibrary's, regenerated with an added f projector that was set by agreement with VASP.", "Tb's filled 4f level can really lie above the anions' bands, and narrow the gap greatly.", "The gap in r²SCAN is usually too narrow, unless a real 4f level lies inside it."], "caution": "Some of these results are doubtful; see the notes after them.", "structure": {"cell": {"a": 9.96}, "sites": [["Cs", "4a", 0, 0, 0], ["Cs", "8c", 0.25, 0.25, 0.25], ["Tb", "4b", 0.5, 0.5, 0.5], ["F", "24e", 0.2812, 0, 0]], "relaxed_in": "r²SCAN", "starting_structure": "a calculated one from the Materials Project"}, "values": {"net_doping_per_cm3": [1e+18, 1e+19, 1e+20, 1e+21], "seebeck_coefficient_microvolt_per_K": {"300 K": [826, 628, 429, 228], "600 K": [858, 660, 461, 260], "900 K": [870, 672, 473, 272]}, "seebeck_coefficient_with_scattering_by_density_of_states_microvolt_per_K": {"300 K": [855, 657, 459, 263], "600 K": [891, 693, 494, 292], "900 K": [894, 696, 497, 295]}, "conductivity_over_relaxation_time_1e18_per_ohm_m_s": {"300 K": [0.022, 0.22, 2.2, 22], "600 K": [0.022, 0.22, 2.2, 22], "900 K": [0.021, 0.21, 2.1, 20]}, "fermi_level_below_the_valence_band_top_eV": {"300 K": [-0.2, -0.14, -0.08, -0.01], "600 K": [-0.42, -0.3, -0.18, -0.06], "900 K": [-0.66, -0.48, -0.3, -0.12]}, "conductivity_mass_in_electron_masses": {"300 K": [1.3, 1.3, 1.3, 1.3], "600 K": [1.3, 1.3, 1.3, 1.3], "900 K": [1.4, 1.4, 1.4, 1.4]}, "seebeck_mass_in_electron_masses": {"300 K": [13, 13, 13, 12], "600 K": [8.4, 8.4, 8.4, 7.9], "900 K": [6.2, 6.2, 6.1, 5.8]}, "highest_power_factor_over_relaxation_time_1e10_W_per_m_K2_s": {"300 K": 120, "600 K": 150, "900 K": 150}, "doping_at_that_power_factor_per_cm3": {"300 K": 1e+21, "600 K": 1e+21, "900 K": 1e+21}, "seebeck_coefficient_at_that_power_factor_microvolt_per_K": {"300 K": 228, "600 K": 260, "900 K": 272}, "gap_of_these_bands_eV": 7.67}, "ground_state": {"method": "r²SCAN", "program": "our DFT code", "energy_above_hull_meV_per_atom": 38, "magnetic_order_without_4f_moments": "none"}, "notes_on_the_results": {"notes": ["The bands are r²SCAN's, corrected by a fit to HSE06's own levels at 52 k-points. Near the edges the fit misses a point that is left out of it by about 1 meV, on average.", "The bands have a gap of 7.67 eV, against a gap of 6.55 eV in r²SCAN. The 4f electrons of Tb are held in the core. That leaves out their moments, which would scatter the carriers, and their levels, which may lie in the gap and trap them.", "Within 0.3 eV of their top, the valence bands have maxima at X (one valley), at W (one valley, 0.01 eV lower), at X (3 valleys, 0.02 eV lower) and at Γ (one valley, 0.05 eV lower). Valleys with a barrier of under 15 meV between them count as one.", "These bands leave out spin–orbit coupling, which our DFT code can't give with the PAW files that we made to hold 4f in the core. It would change the coefficient wherever it splits or moves a band's edge. In VASP's r²SCAN, the bands have a gap of 6.43 eV with it, and a gap of 6.56 eV without.", "The highest power factor is sought among the dopings of 10¹⁷ to 10²¹ per cm³ that give the coefficient the carriers' own sign, and leave the Fermi level within 0.5 eV of the gap. At 300, 600 and 900 K it is still rising at one of those limits.", "The remaining notes are on the crystal's structure and ground state.", "The crystal lies 38 meV per atom above another structure of this formula, one from OQMD in space group P2_1/c."]}, "run_times": {"this_property": ["Our DFT code, r²SCAN single point with band energies, 3 runs (10 atoms, 4×4×4 k-mesh): from 7 s (bands at 4 k-points) to 9 s (bands at 16 k-points) on 4 vCPUs, summing to 24 s.", "Our DFT code, r²SCAN single point with band energies, 2 runs (10 atoms, 4×4×4 k-mesh): 8 s (bands at 96 k-points) and 12 s (bands at 244 k-points) on 16 vCPUs (AMD EPYC).", "Gaussian-process model of a hybrid's correction to the bands, 3 runs: 2 to 3 s each on 4 vCPUs (AMD EPYC), summing to 8 s.", "Our DFT code, HSE06 single point with band energies, 2 runs (10 atoms, 3×3×3 k-mesh, light settings): 2.0 min (bands at 20 k-points) and 2.4 min (bands at 28 k-points) on 16 vCPUs (AMD EPYC).", "BoltzTraP2, band interpolation and Boltzmann transport (10 atoms, 16 bands, 316 irreducible k-points): 7 s on 4 vCPUs (AMD EPYC).", "BoltzTraP2, band interpolation and search for valleys (10 atoms, 16 bands, 316 irreducible k-points): 3 s on 4 vCPUs (AMD EPYC).", "Together these used 77 vCPU-minutes."]}}